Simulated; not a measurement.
{"formula": "Ca5InAl2", "space_group": "I4/mcm", "property": "relaxed structure and formation energy", "method": {"name": "r²SCAN", "program": "dft", "known_error": "On alloys and other crystals with few anions or none in our tests, it missed measured formation enthalpies by 0.05 eV per atom and volumes by 1.5% on average. Its competing phases and elements may have used any of our builds. Put on one zero, their energies agreed within 0.13 meV per atom in nine of ten, but about one magnetic run in fifty ended in another state."}, "notes": ["A learned potential took the relaxation's first steps, and DFT finished it. No distortion of lower symmetry was looked for, except any that an order of spins or orbitals brings, so the crystal may be unstable against one.", "The hull is built from a list of measured and predicted phases of these elements, in the same method. Most of those were relaxed by a learned potential and then loosely by DFT, which in a few left the potential's cell as it was.", "The states at the Fermi level are averaged over about 0.1 eV.", "A label such as Ca1 counts that element's sites, in the structure's order.", "The formation energy is relative to fcc Ca, tetragonal In and fcc Al.", "Our list of phases has no other structure of this formula, so none was compared."], "caution": "Some of these results are doubtful; see the notes after them.", "structure": {"cell": {"a": 8.205, "c": 15.074}, "sites": [["Ca", "4c", 0, 0, 0], ["Ca", "16l", 0.177, 0.677, 0.1427], ["In", "4a", 0, 0, 0.25], ["Al", "8h", 0.3902, 0.8902, 0]], "relaxed_in": "r²SCAN", "before_relaxation": {"source": "a calculated one from the Alexandria database", "space_group": "I4/mcm", "cell": {"a": 8.195, "c": 15.031}, "sites": [["Ca", "4c", 0, 0, 0], ["Ca", "16l", 0.175, 0.675, 0.1433], ["In", "4a", 0, 0, 0.25], ["Al", "8h", 0.3882, 0.8882, 0]]}}, "values": {"formation_energy_eV_per_atom": -0.316, "energy_above_hull_meV_per_atom": 25, "cohesive_energy_eV_per_atom": 2.82, "band_gap_eV": 0.0, "states_at_fermi_level_per_eV_per_atom": 0.56, "unenhanced_sommerfeld_coefficient_mJ_per_K2_per_mol_of_atoms": 1.32, "density_g_per_cm3": 2.42, "volume_Å3_per_atom": 31.71, "magnetic_order": "ferromagnetic", "kind_of_order_is_decided_in_this_method": false, "net_moment_μB_per_formula_unit": 0.17, "dimensions_of_bonding": 3, "is_polar": false, "nearest_neighbours_Å": {"Al–Al": 2.55, "Ca–Al": 3.24, "Ca–In": 3.43}, "neighbours": {"Ca1": "4 Al at 3.33 Å, 8 Ca at 3.71 Å and 2 In at 3.77 Å", "Ca2": "3 Al (2 at 3.24 and 1 at 3.28 Å), 2 In at 3.43 Å and 4 Ca (1 at 3.65, 2 at 3.71 and 1 at 4.11 Å)", "In": "10 Ca (8 at 3.43 and 2 at 3.77 Å)", "Al": "1 Al at 2.55 Å and 8 Ca (4 at 3.24, 2 at 3.28 and 2 at 3.33 Å)"}, "lowest_mixture_of_other_formulas": [{"formula": "Ca8In3", "space_group": "P-1", "share_of_atoms": 0.458, "formation_energy_eV_per_atom": -0.423, "structure_is_from": "the Materials Project"}, {"formula": "Ca4Al5", "space_group": "P6_3/mmc", "share_of_atoms": 0.362, "formation_energy_eV_per_atom": -0.315, "structure_is_by_analogy": true}, {"formula": "Ca8Al3", "space_group": "P-1", "share_of_atoms": 0.18, "formation_energy_eV_per_atom": -0.185, "structure_is_from": "the Materials Project"}], "energy_above_that_mixture_meV_per_atom": 25}, "notes_on_the_results": {"notes": ["The relaxed crystal is itself among the listed phases, one from Alexandria.", "The magnetic order is undecided, since no order with opposed spins was tried. DFT often gives a metal weak moments that the real one lacks, so this one's may not be real."]}, "run_times": {"relaxation_and_ground_state": ["The learned potential PET-MAD, first guess at the structure, which DFT may not use (16 atoms): 18 s on 4 vCPUs (AMD EPYC).", "r²SCAN single point, 4 runs (16 atoms): from 12 s (75 k-points, light settings) to 39 s (75 k-points, spin-polarised, light settings) on 4 vCPUs (AMD EPYC), summing to 96 s.", "r²SCAN single point, 2 runs (16 atoms, 200 k-points): 10 s and 34 s (spin-polarised) on 16 vCPUs (AMD EPYC).", "r²SCAN relaxation, 2 runs (16 atoms, 75 k-points, spin-polarised, 4 steps): 21 to 29 s each on 16 vCPUs (AMD EPYC).", "r²SCAN single point with band energies (16 atoms, 200 k-points, bands at 61 k-points, spin-polarised): 46 s on 16 vCPUs (AMD EPYC).", "Together these used 45 vCPU-minutes."]}}